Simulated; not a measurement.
{"material": "amorphous Hf₀.₉Sc₀.₁O₁.₆₇N₀.₁₉ on GaN", "family": "amorphous insulators on GaN and silicon carbide", "design": {"channel": "GaN", "host": "Hf", "guest": "Sc", "share": 0.1, "nitrogen": 0.1}, "what": "one periodic stack of amorphous Hf₀.₉Sc₀.₁O₁.₆₇N₀.₁₉ and GaN(0001), with two interfaces", "formula": "Ga120Hf34Sc4H18N128O71", "method": "Quenched from the melt with the learned potential PET-MAD, and partly relaxed in r²SCAN with the channel's inner planes held. The barriers use this stack's line-up, HSE06 edges for the channel, and dielectric-dependent PBE0 edges for the vibrating glass. The channel is two mirrored halves, whose backs are capped with hydrogen and face each other across a gap.", "check_against_measurements": {"summary": "Barriers for holes were compared with 18 photoemission values from three groups, mostly of simple oxides on GaN. A change of insulator within one group's values was 0.63 eV off, against 1.03 eV for predicting no change, but among the metal oxides alone it was hardly better than predicting no change. Barriers for electrons failed the same check (1.6 eV off, no better than no change), and oxynitrides, the interface's own dipole and the other properties are unchecked.", "properties": {"barrier for holes": {"bar": "missed, with an error in a change of 0.63 eV, where 0.5 was allowed and predicting no change gives 1.03", "least_change_taken_as_resolved": "0.65 eV"}}, "failed": {"barrier for electrons": "an error in a change of 1.63 eV, against a bar of 0.50 and 1.60 for predicting no change"}}, "known_limit": "Against 12 measured cases on GaN and SiC, ten of this method's conduction edges were within about 0.8 eV, as often high as low. MgO's was about 3 eV too low, and that of an oxide of Al and Ti 1.5 eV too high. So a change in the barrier for electrons between insulators was no better than predicting none.", "caveats": ["By our own rule, a cell is partly crystallised if its cations' strongest Bragg peak is over half a perfect crystal's. Glassy ones have 0.15 to 0.4 of it, and some lie between.", "The hybrid's gaps of these glasses can miss those of real films by about 2 eV either way. Silica's is 9.9 eV against a measured 8.9 (Afanas'ev and Stesmans, 2000), and MgO's barriers on GaN are 2.3 eV for holes and 0.1 for electrons, against a measured 1.2 and 2.8 (Supardan and colleagues, 2019)."], "against_photoemission": "This very pair wasn't compared. In the check's HfO₂ on GaN, the barrier for holes is 0.31 eV above the median of 2 series of measurements (whose values span 1.3 eV). Nitrogen moves the valence edge, and this design may miss by another amount.", "quench_ps": 13.8, "partly_crystallised": false, "strongest_bragg_peak_of_the_cations": 0.366, "barriers_ev": {"electrons": 1.799, "holes": 0.293}, "r2scan_gap_at_one_k_point_ev": 2.093, "largest_force_left_ev_angstrom": 0.076, "structure_from_learned_potential": {"lattice_angstrom": [[9.567, 5.524, 0.0], [-9.567, 5.524, 0.0], [0.0, 0.0, 44.493]], "sites_fractional": [["Ga", 0.001, 0.4994, 0.6293], ["Ga", 0.1568, 0.8274, 0.6261], ["Ga", 0.996, 0.9935, 0.6302], ["Ga", 0.1656, 0.3339, 0.6309], ["Ga", 0.3406, 0.668, 0.6292], ["Ga", 0.3304, 0.1657, 0.6306], ["Ga", 0.497, 0.4958, 0.6321], ["Ga", 0.665, 0.8348, 0.6315], ["Ga", 0.4948, 0.9975, 0.6276], ["Ga", 0.6693, 0.3338, 0.6339], ["Ga", 0.8252, 0.6615, 0.63], ["Ga", 0.8321, 0.1648, 0.6292], ["N", 0.1699, 0.6651, 0.6159], ["N", 0.3268, 0.9988, 0.6152], ["N", 0.1625, 0.1644, 0.6171], ["N", 0.3335, 0.4974, 0.6159], ["N", 0.5018, 0.8346, 0.6148], ["N", 0.5009, 0.3304, 0.6173], ["N", 0.6595, 0.6652, 0.6171], ["N", 0.8318, 0.9984, 0.616], ["N", 0.6644, 0.1664, 0.6168], ["N", 0.8337, 0.4994, 0.6162], ["N", 0.9895, 0.8273, 0.6142], ["N", 0.9993, 0.3312, 0.6156], ["Ga", 0.1674, 0.6658, 0.5718], ["Ga", 0.3328, 0.0008, 0.5715], ["Ga", 0.1661, 0.1665, 0.5726], ["Ga", 0.3339, 0.4993, 0.5722], ["Ga", 0.5008, 0.8332, 0.5715], ["Ga", 0.5007, 0.3331, 0.573], ["Ga", 0.6653, 0.6665, 0.5727], ["Ga", 0.833, 0.9995, 0.5722], ["Ga", 0.6668, 0.1677, 0.5725], ["Ga", 0.833, 0.4997, 0.5724], ["Ga", 0.9977, 0.8326, 0.5712], ["Ga", 0.0004, 0.333, 0.5719], ["N", 0.0, 0.5, 0.5578], ["N", 0.1667, 0.8333, 0.5578], ["N", 0.0, 0.0, 0.5578], ["N", 0.1667, 0.3333, 0.5578], ["N", 0.3333, 0.6667, 0.5578], ["N", 0.3333, 0.1667, 0.5578], ["N", 0.5, 0.5, 0.5578], ["N", 0.6667, 0.8333, 0.5578], ["N", 0.5, 0.0, 0.5578], ["N", 0.6667, 0.3333, 0.5578], ["N", 0.8333, 0.6667, 0.5578], ["N", 0.8333, 0.1667, 0.5578], ["Ga", 0.0, 0.5, 0.5139], ["Ga", 0.1667, 0.8333, 0.5139], ["Ga", 0.0, 0.0, 0.5139], ["Ga", 0.1667, 0.3333, 0.5139], ["Ga", 0.3333, 0.6667, 0.5139], ["Ga", 0.3333, 0.1667, 0.5139], ["Ga", 0.5, 0.5, 0.5139], ["Ga", 0.6667, 0.8333, 0.5139], ["Ga", 0.5, 0.0, 0.5139], ["Ga", 0.6667, 0.3333, 0.5139], ["Ga", 0.8333, 0.6667, 0.5139], ["Ga", 0.8333, 0.1667, 0.5139], ["N", 0.1667, 0.6667, 0.4995], ["N", 0.3333, 1.0, 0.4995], ["N", 0.1667, 0.1667, 0.4995], ["N", 0.3333, 0.5, 0.4995], ["N", 0.5, 0.8333, 0.4995], ["N", 0.5, 0.3333, 0.4995], ["N", 0.6667, 0.6667, 0.4995], ["N", 0.8333, 1.0, 0.4995], ["N", 0.6667, 0.1667, 0.4995], ["N", 0.8333, 0.5, 0.4995], ["N", 0.0, 0.8333, 0.4995], ["N", 1.0, 0.3333, 0.4995], ["Ga", 0.1667, 0.6667, 0.4555], ["Ga", 0.3333, 1.0, 0.4555], ["Ga", 0.1667, 0.1667, 0.4555], ["Ga", 0.3333, 0.5, 0.4555], ["Ga", 0.5, 0.8333, 0.4555], ["Ga", 0.5, 0.3333, 0.4555], ["Ga", 0.6667, 0.6667, 0.4555], ["Ga", 0.8333, 1.0, 0.4555], ["Ga", 0.6667, 0.1667, 0.4555], ["Ga", 0.8333, 0.5, 0.4555], ["Ga", 0.0, 0.8333, 0.4555], ["Ga", 1.0, 0.3333, 0.4555], ["N", 0.0, 0.5, 0.4411], ["N", 0.1667, 0.8333, 0.4411], ["N", 0.0, 0.0, 0.4411], ["N", 0.1667, 0.3333, 0.4411], ["N", 0.3333, 0.6667, 0.4411], ["N", 0.3333, 0.1667, 0.4411], ["N", 0.5, 0.5, 0.4411], ["N", 0.6667, 0.8333, 0.4411], ["N", 0.5, 0.0, 0.4411], ["N", 0.6667, 0.3333, 0.4411], ["N", 0.8333, 0.6667, 0.4411], ["N", 0.8333, 0.1667, 0.4411], ["Ga", 0.0, 0.5, 0.3971], ["Ga", 0.1667, 0.8333, 0.3971], ["Ga", 0.0, 0.0, 0.3971], ["Ga", 0.1667, 0.3333, 0.3971], ["Ga", 0.3333, 0.6667, 0.3971], ["Ga", 0.3333, 0.1667, 0.3971], ["Ga", 0.5, 0.5, 0.3971], ["Ga", 0.6667, 0.8333, 0.3971], ["Ga", 0.5, 0.0, 0.3971], ["Ga", 0.6667, 0.3333, 0.3971], ["Ga", 0.8333, 0.6667, 0.3971], ["Ga", 0.8333, 0.1667, 0.3971], ["N", 0.1667, 0.6667, 0.3827], ["N", 0.3333, 1.0, 0.3827], ["N", 0.1667, 0.1667, 0.3827], ["N", 0.3333, 0.5, 0.3827], ["N", 0.5, 0.8333, 0.3827], ["N", 0.5, 0.3333, 0.3827], ["N", 0.6667, 0.6667, 0.3827], ["N", 0.8333, 1.0, 0.3827], ["N", 0.6667, 0.1667, 0.3827], ["N", 0.8333, 0.5, 0.3827], ["N", 0.0, 0.8333, 0.3827], ["N", 1.0, 0.3333, 0.3827], ["H", 0.3333, 1.0, 0.3598], ["H", 0.1667, 0.1667, 0.3598], ["H", 0.3333, 0.5, 0.3598], ["H", 0.5, 0.8333, 0.3598], ["H", 0.6667, 0.6667, 0.3598], ["H", 0.6667, 0.1667, 0.3598], ["H", 0.8333, 0.5, 0.3598], ["H", 0.0, 0.8333, 0.3598], ["H", 1.0, 0.3333, 0.3598], ["Ga", 0.9977, 0.497, 0.0001], ["Ga", 0.1638, 0.8367, 0.0], ["Ga", 0.0037, 0.0004, 0.0006], ["Ga", 0.1691, 0.3339, 0.0003], ["Ga", 0.3318, 0.6666, 0.0001], ["Ga", 0.3363, 0.1702, 0.0006], ["Ga", 0.5, 0.5007, 0.9996], ["Ga", 0.6682, 0.8328, 0.0074], ["Ga", 0.5, 0.002, 0.0013], ["Ga", 0.6716, 0.3343, 0.0004], ["Ga", 0.8363, 0.6696, 0.9986], ["Ga", 0.8357, 0.1669, 0.9971], ["N", 0.1645, 0.6674, 0.0138], ["N", 0.3329, 0.0017, 0.0149], ["N", 0.1696, 0.1689, 0.0145], ["N", 0.3334, 0.5021, 0.0146], ["N", 0.5, 0.8336, 0.0142], ["N", 0.5052, 0.3362, 0.0145], ["N", 0.6672, 0.6655, 0.0145], ["N", 0.8349, 0.0016, 0.014], ["N", 0.6703, 0.1655, 0.0142], ["N", 0.8345, 0.5022, 0.014], ["N", 0.9995, 0.8343, 0.0155], ["N", 0.0004, 0.3305, 0.0142], ["Ga", 0.1657, 0.6667, 0.058], ["Ga", 0.3326, 0.0002, 0.0585], ["Ga", 0.1676, 0.1673, 0.0585], ["Ga", 0.3332, 0.5, 0.0583], ["Ga", 0.4984, 0.8332, 0.0592], ["Ga", 0.5009, 0.3336, 0.0583], ["Ga", 0.6669, 0.6645, 0.059], ["Ga", 0.8354, 0.0025, 0.0588], ["Ga", 0.6679, 0.1669, 0.0581], ["Ga", 0.8338, 0.5006, 0.0581], ["Ga", 0.0001, 0.8333, 0.0586], ["Ga", 0.0001, 0.3328, 0.058], ["N", 0.0, 0.5, 0.0728], ["N", 0.1667, 0.8333, 0.0728], ["N", 0.0, 0.0, 0.0728], ["N", 0.1667, 0.3333, 0.0728], ["N", 0.3333, 0.6667, 0.0728], ["N", 0.3333, 0.1667, 0.0728], ["N", 0.5, 0.5, 0.0728], ["N", 0.6667, 0.8333, 0.0728], ["N", 0.5, 0.0, 0.0728], ["N", 0.6667, 0.3333, 0.0728], ["N", 0.8333, 0.6667, 0.0728], ["N", 0.8333, 0.1667, 0.0728], ["Ga", 0.0, 0.5, 0.1167], ["Ga", 0.1667, 0.8333, 0.1167], ["Ga", 0.0, 0.0, 0.1167], ["Ga", 0.1667, 0.3333, 0.1167], ["Ga", 0.3333, 0.6667, 0.1167], ["Ga", 0.3333, 0.1667, 0.1167], ["Ga", 0.5, 0.5, 0.1167], ["Ga", 0.6667, 0.8333, 0.1167], ["Ga", 0.5, 0.0, 0.1167], ["Ga", 0.6667, 0.3333, 0.1167], ["Ga", 0.8333, 0.6667, 0.1167], ["Ga", 0.8333, 0.1667, 0.1167], ["N", 0.1667, 0.6667, 0.1311], ["N", 0.3333, 1.0, 0.1311], ["N", 0.1667, 0.1667, 0.1311], ["N", 0.3333, 0.5, 0.1311], ["N", 0.5, 0.8333, 0.1311], ["N", 0.5, 0.3333, 0.1311], ["N", 0.6667, 0.6667, 0.1311], ["N", 0.8333, 1.0, 0.1311], ["N", 0.6667, 0.1667, 0.1311], ["N", 0.8333, 0.5, 0.1311], ["N", 0.0, 0.8333, 0.1311], ["N", 1.0, 0.3333, 0.1311], ["Ga", 0.1667, 0.6667, 0.1751], ["Ga", 0.3333, 1.0, 0.1751], ["Ga", 0.1667, 0.1667, 0.1751], ["Ga", 0.3333, 0.5, 0.1751], ["Ga", 0.5, 0.8333, 0.1751], ["Ga", 0.5, 0.3333, 0.1751], ["Ga", 0.6667, 0.6667, 0.1751], ["Ga", 0.8333, 1.0, 0.1751], ["Ga", 0.6667, 0.1667, 0.1751], ["Ga", 0.8333, 0.5, 0.1751], ["Ga", 0.0, 0.8333, 0.1751], ["Ga", 1.0, 0.3333, 0.1751], ["N", 0.0, 0.5, 0.1895], ["N", 0.1667, 0.8333, 0.1895], ["N", 0.0, 0.0, 0.1895], ["N", 0.1667, 0.3333, 0.1895], ["N", 0.3333, 0.6667, 0.1895], ["N", 0.3333, 0.1667, 0.1895], ["N", 0.5, 0.5, 0.1895], ["N", 0.6667, 0.8333, 0.1895], ["N", 0.5, 0.0, 0.1895], ["N", 0.6667, 0.3333, 0.1895], ["N", 0.8333, 0.6667, 0.1895], ["N", 0.8333, 0.1667, 0.1895], ["Ga", 0.0, 0.5, 0.2335], ["Ga", 0.1667, 0.8333, 0.2335], ["Ga", 0.0, 0.0, 0.2335], ["Ga", 0.1667, 0.3333, 0.2335], ["Ga", 0.3333, 0.6667, 0.2335], ["Ga", 0.3333, 0.1667, 0.2335], ["Ga", 0.5, 0.5, 0.2335], ["Ga", 0.6667, 0.8333, 0.2335], ["Ga", 0.5, 0.0, 0.2335], ["Ga", 0.6667, 0.3333, 0.2335], ["Ga", 0.8333, 0.6667, 0.2335], ["Ga", 0.8333, 0.1667, 0.2335], ["N", 0.1667, 0.6667, 0.2479], ["N", 0.3333, 1.0, 0.2479], ["N", 0.1667, 0.1667, 0.2479], ["N", 0.3333, 0.5, 0.2479], ["N", 0.5, 0.8333, 0.2479], ["N", 0.5, 0.3333, 0.2479], ["N", 0.6667, 0.6667, 0.2479], ["N", 0.8333, 1.0, 0.2479], ["N", 0.6667, 0.1667, 0.2479], ["N", 0.8333, 0.5, 0.2479], ["N", 0.0, 0.8333, 0.2479], ["N", 1.0, 0.3333, 0.2479], ["H", 0.3333, 1.0, 0.2708], ["H", 0.1667, 0.1667, 0.2708], ["H", 0.3333, 0.5, 0.2708], ["H", 0.5, 0.8333, 0.2708], ["H", 0.6667, 0.6667, 0.2708], ["H", 0.6667, 0.1667, 0.2708], ["H", 0.8333, 0.5, 0.2708], ["H", 0.0, 0.8333, 0.2708], ["H", 1.0, 0.3333, 0.2708], ["O", 0.5109, 0.4176, 0.846], ["O", 0.6332, 0.0988, 0.839], ["O", 0.1947, 0.3624, 0.6722], ["Hf", 0.7631, 0.7457, 0.7601], ["Hf", 0.6745, 0.4869, 0.8796], ["Hf", 0.1081, 0.3658, 0.8643], ["O", 0.3778, 0.6696, 0.6704], ["O", 0.9397, 0.3147, 0.7769], ["Hf", 0.3667, 0.0459, 0.8151], ["O", 0.0218, 0.4861, 0.6707], ["O", 0.1034, 0.8671, 0.8914], ["O", 0.1881, 0.6105, 0.8692], ["Hf", 0.9172, 0.4971, 0.7605], ["Hf", 0.4315, 0.6051, 0.7632], ["N", 0.3224, 0.5333, 0.8409], ["O", 0.1662, 0.9709, 0.8293], ["O", 0.8471, 0.1707, 0.6715], ["Hf", 0.6514, 0.4553, 0.8108], ["O", 0.3687, 0.0195, 0.9094], ["O", 0.7592, 0.6457, 0.8395], ["O", 0.1892, 0.174, 0.9091], ["O", 0.6506, 0.1657, 0.9051], ["O", 0.9656, 0.9588, 0.6714], ["N", 0.1384, 0.8812, 0.725], ["Hf", 0.2027, 0.068, 0.8728], ["O", 0.5095, 0.5028, 0.7897], ["O", 0.851, 0.4692, 0.8985], ["Hf", 0.1592, 0.496, 0.9345], ["Hf", 0.761, 0.1302, 0.7577], ["Hf", 0.2025, 0.6237, 0.8211], ["O", 0.496, 0.4625, 0.6738], ["O", 0.1734, 0.1772, 0.728], ["O", 0.3758, 0.7423, 0.7914], ["Sc", 0.975, 0.8419, 0.9337], ["N", 0.0146, 0.3304, 0.9071], ["O", 0.1806, 0.3397, 0.9576], ["Hf", 0.5029, 0.0183, 0.8753], ["Hf", 0.2034, 0.543, 0.6963], ["Hf", 0.3425, 0.3833, 0.8205], ["N", 0.8894, 0.8851, 0.728], ["O", 0.367, 0.2052, 0.9591], ["O", 0.0107, 0.0094, 0.9598], ["Hf", 0.3087, 0.8403, 0.935], ["O", 0.4791, 0.2468, 0.7978], ["Hf", 0.3221, 0.3217, 0.7007], ["N", 0.2843, 0.9998, 0.7724], ["O", 0.6323, 0.7899, 0.7819], ["O", 0.4348, 0.8302, 0.8978], ["O", 0.8484, 0.6951, 0.9588], ["O", 0.586, 0.6274, 0.8886], ["N", 0.707, 0.3572, 0.6756], ["O", 0.1637, 0.8589, 0.9586], ["O", 0.1193, 0.8252, 0.6666], ["Hf", 0.6569, 0.4835, 0.7011], ["O", 0.3973, 0.1202, 0.8592], ["O", 0.7601, 0.3709, 0.79], ["O", 0.8556, 0.5863, 0.7252], ["Hf", 0.8377, 0.3161, 0.9275], ["O", 0.2455, 0.4645, 0.7861], ["O", 0.0266, 0.4358, 0.83], ["O", 0.7315, 0.3872, 0.8461], ["O", 0.0533, 0.6884, 0.8368], ["Sc", 0.9959, 0.1361, 0.9298], ["Sc", 0.4917, 0.1706, 0.7537], ["O", 0.1211, 0.1813, 0.7835], ["Hf", 0.8445, 0.0074, 0.6987], ["Sc", 0.9915, 0.0965, 0.8205], ["Hf", 0.5102, 0.1782, 0.9359], ["Hf", 0.2789, 0.8212, 0.7513], ["O", 0.736, 0.2788, 0.7354], ["O", 0.4747, 0.9983, 0.9601], ["O", 0.9232, 0.197, 0.8486], ["O", 0.1368, 0.6621, 0.9197], ["Hf", 0.818, 0.2742, 0.8245], ["Hf", 0.425, 0.6571, 0.8768], ["O", 0.4483, 0.9626, 0.668], ["O", 0.6086, 0.6138, 0.7337], ["O", 0.9291, 0.1762, 0.7285], ["O", 0.8498, 0.1643, 0.9554], ["Hf", 0.953, 0.7823, 0.8207], ["O", 0.308, 0.4882, 0.9057], ["O", 0.7966, 0.6505, 0.6717], ["O", 0.4876, 0.3166, 0.7241], ["O", 0.5608, 0.0479, 0.7788], ["O", 0.4295, 0.9972, 0.7239], ["O", 0.3913, 0.8883, 0.8351], ["O", 0.5225, 0.3458, 0.9095], ["O", 0.6656, 0.8701, 0.6731], ["Hf", 0.2847, 0.9663, 0.6907], ["O", 0.8744, 0.9442, 0.9079], ["O", 0.6756, 0.9837, 0.7237], ["O", 0.4807, 0.4992, 0.9594], ["O", 0.604, 0.8266, 0.8517], ["O", 0.9868, 0.457, 0.9591], ["Hf", 0.4961, 0.8538, 0.6984], ["O", 0.3086, 0.1479, 0.6731], ["Hf", 0.0277, 0.6562, 0.8832], ["Hf", 0.7676, 0.8087, 0.8756], ["Hf", 0.1101, 0.0091, 0.7555], ["O", 0.8461, 0.6868, 0.8926], ["O", 0.9224, 0.9207, 0.8459], ["Hf", 0.8556, 0.3307, 0.6953], ["O", 0.2511, 0.7438, 0.7067], ["O", 0.3162, 0.6777, 0.9586], ["O", 0.1069, 0.6512, 0.7756], ["O", 0.9518, 0.9022, 0.7865], ["O", 0.6866, 0.3095, 0.9589], ["O", 0.7899, 0.0652, 0.7993], ["O", 0.8285, 0.6276, 0.785], ["Hf", 0.1122, 0.3182, 0.7541], ["Hf", 0.3601, 0.358, 0.9312], ["N", 0.1804, 0.2299, 0.8472], ["Hf", 0.9598, 0.7892, 0.6983], ["Hf", 0.5753, 0.9067, 0.811], ["O", 0.4318, 0.7574, 0.738], ["O", 0.0282, 0.4544, 0.727], ["N", 0.2904, 0.4627, 0.7275]]}, "structure_after_r2scan": {"lattice_angstrom": [[9.567, 5.524, 0.0], [-9.567, 5.524, 0.0], [0.0, 0.0, 44.493]], "sites_fractional": [["Ga", 0.0022, 0.4989, 0.6296], ["Ga", 0.1577, 0.8275, 0.6264], ["Ga", 0.9965, 0.9931, 0.6305], ["Ga", 0.1668, 0.334, 0.6311], ["Ga", 0.3421, 0.6677, 0.6296], ["Ga", 0.3312, 0.1657, 0.6308], ["Ga", 0.4985, 0.4957, 0.6325], ["Ga", 0.6656, 0.8347, 0.6319], ["Ga", 0.4956, 0.997, 0.6279], ["Ga", 0.6713, 0.3334, 0.6345], ["Ga", 0.8266, 0.6614, 0.6303], ["Ga", 0.8333, 0.1644, 0.629], ["N", 0.1711, 0.6653, 0.6161], ["N", 0.3279, 0.9986, 0.6153], ["N", 0.1632, 0.1642, 0.6172], ["N", 0.3352, 0.4973, 0.616], ["N", 0.5029, 0.8344, 0.615], ["N", 0.5022, 0.3304, 0.6175], ["N", 0.6608, 0.6653, 0.6173], ["N", 0.8324, 0.9976, 0.616], ["N", 0.6653, 0.1656, 0.6168], ["N", 0.8351, 0.4994, 0.6163], ["N", 0.9905, 0.8273, 0.6143], ["N", 0.0006, 0.3313, 0.6155], ["Ga", 0.1675, 0.6658, 0.572], ["Ga", 0.3329, 0.0008, 0.5717], ["Ga", 0.1661, 0.1665, 0.5729], ["Ga", 0.3341, 0.4993, 0.5725], ["Ga", 0.5009, 0.8333, 0.5718], ["Ga", 0.5011, 0.3333, 0.5733], ["Ga", 0.6653, 0.6665, 0.573], ["Ga", 0.8329, 0.9992, 0.5724], ["Ga", 0.6668, 0.1678, 0.5727], ["Ga", 0.8332, 0.4997, 0.5727], ["Ga", 0.9976, 0.8325, 0.5714], ["Ga", 0.0006, 0.3331, 0.5721], ["N", 0.0, 0.5, 0.5578], ["N", 0.1667, 0.8333, 0.5578], ["N", 0.0, 0.0, 0.5578], ["N", 0.1667, 0.3333, 0.5578], ["N", 0.3333, 0.6667, 0.5578], ["N", 0.3333, 0.1667, 0.5578], ["N", 0.5, 0.5, 0.5578], ["N", 0.6667, 0.8333, 0.5578], ["N", 0.5, 0.0, 0.5578], ["N", 0.6667, 0.3333, 0.5578], ["N", 0.8333, 0.6667, 0.5578], ["N", 0.8333, 0.1667, 0.5578], ["Ga", 0.0, 0.5, 0.5139], ["Ga", 0.1667, 0.8333, 0.5139], ["Ga", 0.0, 0.0, 0.5139], ["Ga", 0.1667, 0.3333, 0.5139], ["Ga", 0.3333, 0.6667, 0.5139], ["Ga", 0.3333, 0.1667, 0.5139], ["Ga", 0.5, 0.5, 0.5139], ["Ga", 0.6667, 0.8333, 0.5139], ["Ga", 0.5, 0.0, 0.5139], ["Ga", 0.6667, 0.3333, 0.5139], ["Ga", 0.8333, 0.6667, 0.5139], ["Ga", 0.8333, 0.1667, 0.5139], ["N", 0.1667, 0.6667, 0.4995], ["N", 0.3333, 1.0, 0.4995], ["N", 0.1667, 0.1667, 0.4995], ["N", 0.3333, 0.5, 0.4995], ["N", 0.5, 0.8333, 0.4995], ["N", 0.5, 0.3333, 0.4995], ["N", 0.6667, 0.6667, 0.4995], ["N", 0.8333, 1.0, 0.4995], ["N", 0.6667, 0.1667, 0.4995], ["N", 0.8333, 0.5, 0.4995], ["N", 0.0, 0.8333, 0.4995], ["N", 1.0, 0.3333, 0.4995], ["Ga", 0.1667, 0.6667, 0.4555], ["Ga", 0.3333, 1.0, 0.4555], ["Ga", 0.1667, 0.1667, 0.4555], ["Ga", 0.3333, 0.5, 0.4555], ["Ga", 0.5, 0.8333, 0.4555], ["Ga", 0.5, 0.3333, 0.4555], ["Ga", 0.6667, 0.6667, 0.4555], ["Ga", 0.8333, 1.0, 0.4555], ["Ga", 0.6667, 0.1667, 0.4555], ["Ga", 0.8333, 0.5, 0.4555], ["Ga", 0.0, 0.8333, 0.4555], ["Ga", 1.0, 0.3333, 0.4555], ["N", 0.0, 0.5, 0.4411], ["N", 0.1667, 0.8333, 0.4411], ["N", 0.0, 0.0, 0.4411], ["N", 0.1667, 0.3333, 0.4411], ["N", 0.3333, 0.6667, 0.4411], ["N", 0.3333, 0.1667, 0.4411], ["N", 0.5, 0.5, 0.4411], ["N", 0.6667, 0.8333, 0.4411], ["N", 0.5, 0.0, 0.4411], ["N", 0.6667, 0.3333, 0.4411], ["N", 0.8333, 0.6667, 0.4411], ["N", 0.8333, 0.1667, 0.4411], ["Ga", 0.0, 0.5, 0.3971], ["Ga", 0.1667, 0.8333, 0.3971], ["Ga", 0.0, 0.0, 0.3971], ["Ga", 0.1667, 0.3333, 0.3971], ["Ga", 0.3333, 0.6667, 0.3971], ["Ga", 0.3333, 0.1667, 0.3971], ["Ga", 0.5, 0.5, 0.3971], ["Ga", 0.6667, 0.8333, 0.3971], ["Ga", 0.5, 0.0, 0.3971], ["Ga", 0.6667, 0.3333, 0.3971], ["Ga", 0.8333, 0.6667, 0.3971], ["Ga", 0.8333, 0.1667, 0.3971], ["N", 0.1667, 0.6667, 0.3827], ["N", 0.3333, 1.0, 0.3827], ["N", 0.1667, 0.1667, 0.3827], ["N", 0.3333, 0.5, 0.3827], ["N", 0.5, 0.8333, 0.3827], ["N", 0.5, 0.3333, 0.3827], ["N", 0.6667, 0.6667, 0.3827], ["N", 0.8333, 1.0, 0.3827], ["N", 0.6667, 0.1667, 0.3827], ["N", 0.8333, 0.5, 0.3827], ["N", 0.0, 0.8333, 0.3827], ["N", 1.0, 0.3333, 0.3827], ["H", 0.3333, 1.0, 0.3598], ["H", 0.1667, 0.1667, 0.3598], ["H", 0.3333, 0.5, 0.3598], ["H", 0.5, 0.8333, 0.3598], ["H", 0.6667, 0.6667, 0.3598], ["H", 0.6667, 0.1667, 0.3598], ["H", 0.8333, 0.5, 0.3598], ["H", 0.0, 0.8333, 0.3598], ["H", 1.0, 0.3333, 0.3598], ["Ga", 0.9979, 0.4981, 0.0001], ["Ga", 0.164, 0.8381, 1.0], ["Ga", 0.004, 0.0017, 0.0004], ["Ga", 0.169, 0.3354, 0.0003], ["Ga", 0.3321, 0.6679, 0.0], ["Ga", 0.3363, 0.1714, 0.0005], ["Ga", 0.4999, 0.5018, 0.9997], ["Ga", 0.6686, 0.834, 0.0069], ["Ga", 0.5, 0.0035, 0.0011], ["Ga", 0.6714, 0.3355, 0.0003], ["Ga", 0.8366, 0.671, 0.9986], ["Ga", 0.8359, 0.1681, 0.9971], ["N", 0.1646, 0.6687, 0.0139], ["N", 0.3334, 0.0033, 0.015], ["N", 0.1699, 0.1702, 0.0146], ["N", 0.3335, 0.5035, 0.0148], ["N", 0.5005, 0.835, 0.0141], ["N", 0.5054, 0.3374, 0.0146], ["N", 0.6674, 0.6669, 0.0146], ["N", 0.8351, 0.0027, 0.014], ["N", 0.6704, 0.1667, 0.0142], ["N", 0.8347, 0.5032, 0.0141], ["N", 0.0, 0.8359, 0.0156], ["N", 0.0003, 0.3316, 0.0144], ["Ga", 0.1656, 0.6669, 0.0578], ["Ga", 0.3326, 0.0005, 0.0584], ["Ga", 0.1676, 0.1675, 0.0583], ["Ga", 0.333, 0.5002, 0.0582], ["Ga", 0.4984, 0.8333, 0.0589], ["Ga", 0.501, 0.3337, 0.0582], ["Ga", 0.667, 0.6648, 0.0588], ["Ga", 0.8355, 0.0027, 0.0586], ["Ga", 0.668, 0.167, 0.0579], ["Ga", 0.8337, 0.5006, 0.0579], ["Ga", 0.0001, 0.8334, 0.0585], ["Ga", 0.0001, 0.3329, 0.0579], ["N", 0.0, 0.5, 0.0728], ["N", 0.1667, 0.8333, 0.0728], ["N", 0.0, 0.0, 0.0728], ["N", 0.1667, 0.3333, 0.0728], ["N", 0.3333, 0.6667, 0.0728], ["N", 0.3333, 0.1667, 0.0728], ["N", 0.5, 0.5, 0.0728], ["N", 0.6667, 0.8333, 0.0728], ["N", 0.5, 0.0, 0.0728], ["N", 0.6667, 0.3333, 0.0728], ["N", 0.8333, 0.6667, 0.0728], ["N", 0.8333, 0.1667, 0.0728], ["Ga", 0.0, 0.5, 0.1167], ["Ga", 0.1667, 0.8333, 0.1167], ["Ga", 0.0, 0.0, 0.1167], ["Ga", 0.1667, 0.3333, 0.1167], ["Ga", 0.3333, 0.6667, 0.1167], ["Ga", 0.3333, 0.1667, 0.1167], ["Ga", 0.5, 0.5, 0.1167], ["Ga", 0.6667, 0.8333, 0.1167], ["Ga", 0.5, 0.0, 0.1167], ["Ga", 0.6667, 0.3333, 0.1167], ["Ga", 0.8333, 0.6667, 0.1167], ["Ga", 0.8333, 0.1667, 0.1167], ["N", 0.1667, 0.6667, 0.1311], ["N", 0.3333, 1.0, 0.1311], ["N", 0.1667, 0.1667, 0.1311], ["N", 0.3333, 0.5, 0.1311], ["N", 0.5, 0.8333, 0.1311], ["N", 0.5, 0.3333, 0.1311], ["N", 0.6667, 0.6667, 0.1311], ["N", 0.8333, 1.0, 0.1311], ["N", 0.6667, 0.1667, 0.1311], ["N", 0.8333, 0.5, 0.1311], ["N", 0.0, 0.8333, 0.1311], ["N", 1.0, 0.3333, 0.1311], ["Ga", 0.1667, 0.6667, 0.1751], ["Ga", 0.3333, 1.0, 0.1751], ["Ga", 0.1667, 0.1667, 0.1751], ["Ga", 0.3333, 0.5, 0.1751], ["Ga", 0.5, 0.8333, 0.1751], ["Ga", 0.5, 0.3333, 0.1751], ["Ga", 0.6667, 0.6667, 0.1751], ["Ga", 0.8333, 1.0, 0.1751], ["Ga", 0.6667, 0.1667, 0.1751], ["Ga", 0.8333, 0.5, 0.1751], ["Ga", 0.0, 0.8333, 0.1751], ["Ga", 1.0, 0.3333, 0.1751], ["N", 0.0, 0.5, 0.1895], ["N", 0.1667, 0.8333, 0.1895], ["N", 0.0, 0.0, 0.1895], ["N", 0.1667, 0.3333, 0.1895], ["N", 0.3333, 0.6667, 0.1895], ["N", 0.3333, 0.1667, 0.1895], ["N", 0.5, 0.5, 0.1895], ["N", 0.6667, 0.8333, 0.1895], ["N", 0.5, 0.0, 0.1895], ["N", 0.6667, 0.3333, 0.1895], ["N", 0.8333, 0.6667, 0.1895], ["N", 0.8333, 0.1667, 0.1895], ["Ga", 0.0, 0.5, 0.2335], ["Ga", 0.1667, 0.8333, 0.2335], ["Ga", 0.0, 0.0, 0.2335], ["Ga", 0.1667, 0.3333, 0.2335], ["Ga", 0.3333, 0.6667, 0.2335], ["Ga", 0.3333, 0.1667, 0.2335], ["Ga", 0.5, 0.5, 0.2335], ["Ga", 0.6667, 0.8333, 0.2335], ["Ga", 0.5, 0.0, 0.2335], ["Ga", 0.6667, 0.3333, 0.2335], ["Ga", 0.8333, 0.6667, 0.2335], ["Ga", 0.8333, 0.1667, 0.2335], ["N", 0.1667, 0.6667, 0.2479], ["N", 0.3333, 1.0, 0.2479], ["N", 0.1667, 0.1667, 0.2479], ["N", 0.3333, 0.5, 0.2479], ["N", 0.5, 0.8333, 0.2479], ["N", 0.5, 0.3333, 0.2479], ["N", 0.6667, 0.6667, 0.2479], ["N", 0.8333, 1.0, 0.2479], ["N", 0.6667, 0.1667, 0.2479], ["N", 0.8333, 0.5, 0.2479], ["N", 0.0, 0.8333, 0.2479], ["N", 1.0, 0.3333, 0.2479], ["H", 0.3333, 1.0, 0.2708], ["H", 0.1667, 0.1667, 0.2708], ["H", 0.3333, 0.5, 0.2708], ["H", 0.5, 0.8333, 0.2708], ["H", 0.6667, 0.6667, 0.2708], ["H", 0.6667, 0.1667, 0.2708], ["H", 0.8333, 0.5, 0.2708], ["H", 0.0, 0.8333, 0.2708], ["H", 1.0, 0.3333, 0.2708], ["O", 0.5137, 0.4176, 0.8469], ["O", 0.6365, 0.0961, 0.8398], ["O", 0.1982, 0.3635, 0.6723], ["Hf", 0.7644, 0.7411, 0.7604], ["Hf", 0.6757, 0.4889, 0.8801], ["Hf", 0.1103, 0.3685, 0.8644], ["O", 0.3813, 0.6693, 0.6704], ["O", 0.9436, 0.3173, 0.7765], ["Hf", 0.3598, 0.0448, 0.8152], ["O", 0.0251, 0.4841, 0.6706], ["O", 0.1045, 0.8696, 0.8921], ["O", 0.1853, 0.6084, 0.8702], ["Hf", 0.9168, 0.4932, 0.7611], ["Hf", 0.4354, 0.6041, 0.7633], ["N", 0.3203, 0.5338, 0.8419], ["O", 0.1614, 0.9754, 0.8305], ["O", 0.8503, 0.1696, 0.6709], ["Hf", 0.6528, 0.4515, 0.8115], ["O", 0.3668, 0.023, 0.9095], ["O", 0.7605, 0.6421, 0.841], ["O", 0.1905, 0.1789, 0.9096], ["O", 0.6496, 0.1667, 0.9056], ["O", 0.9642, 0.9575, 0.6715], ["N", 0.1398, 0.8794, 0.7251], ["Hf", 0.2077, 0.0716, 0.8738], ["O", 0.5178, 0.507, 0.791], ["O", 0.8507, 0.4712, 0.8994], ["Hf", 0.1587, 0.4988, 0.9344], ["Hf", 0.7628, 0.1332, 0.7581], ["Hf", 0.2031, 0.6275, 0.8219], ["O", 0.5005, 0.4627, 0.674], ["O", 0.1734, 0.1777, 0.7277], ["O", 0.3821, 0.7363, 0.7933], ["Sc", 0.9737, 0.8436, 0.9337], ["N", 0.0144, 0.3327, 0.9077], ["O", 0.1816, 0.3443, 0.9581], ["Hf", 0.5031, 0.0194, 0.8751], ["Hf", 0.2077, 0.5452, 0.6965], ["Hf", 0.3471, 0.3878, 0.8213], ["N", 0.8907, 0.8854, 0.7285], ["O", 0.3662, 0.2076, 0.9595], ["O", 0.0101, 0.0116, 0.9599], ["Hf", 0.3078, 0.8431, 0.9348], ["O", 0.4762, 0.245, 0.798], ["Hf", 0.3248, 0.3226, 0.701], ["N", 0.2818, 0.9981, 0.7724], ["O", 0.6387, 0.7929, 0.7818], ["O", 0.4319, 0.8319, 0.8983], ["O", 0.8475, 0.6966, 0.9591], ["O", 0.5853, 0.6273, 0.8892], ["N", 0.7111, 0.3535, 0.6761], ["O", 0.1635, 0.8623, 0.959], ["O", 0.1207, 0.8276, 0.6667], ["Hf", 0.6598, 0.4799, 0.7012], ["O", 0.3998, 0.1221, 0.8592], ["O", 0.7582, 0.3633, 0.7906], ["O", 0.8546, 0.589, 0.7262], ["Hf", 0.836, 0.3172, 0.9276], ["O", 0.2535, 0.455, 0.7859], ["O", 0.0293, 0.4374, 0.8296], ["O", 0.733, 0.385, 0.8471], ["O", 0.0571, 0.6927, 0.8378], ["Sc", 0.9959, 0.1381, 0.9295], ["Sc", 0.4891, 0.1681, 0.7544], ["O", 0.1072, 0.1712, 0.7826], ["Hf", 0.8436, 0.0062, 0.699], ["Sc", 0.9937, 0.0963, 0.8213], ["Hf", 0.5086, 0.1804, 0.9357], ["Hf", 0.274, 0.8196, 0.7507], ["O", 0.7434, 0.2861, 0.7358], ["O", 0.4732, 0.0005, 0.9602], ["O", 0.9268, 0.1988, 0.8496], ["O", 0.1351, 0.6648, 0.9204], ["Hf", 0.8197, 0.2732, 0.8254], ["Hf", 0.4261, 0.6595, 0.8772], ["O", 0.4507, 0.9629, 0.6682], ["O", 0.6071, 0.6125, 0.7343], ["O", 0.9276, 0.181, 0.7272], ["O", 0.8492, 0.1648, 0.9556], ["Hf", 0.9509, 0.7797, 0.8214], ["O", 0.3091, 0.4923, 0.9066], ["O", 0.7988, 0.6481, 0.6718], ["O", 0.4892, 0.3155, 0.7243], ["O", 0.5621, 0.0475, 0.7789], ["O", 0.4301, 0.9974, 0.7243], ["O", 0.3897, 0.8905, 0.8351], ["O", 0.5206, 0.3473, 0.9099], ["O", 0.6657, 0.8701, 0.6733], ["Hf", 0.2872, 0.9663, 0.6908], ["O", 0.8749, 0.947, 0.9079], ["O", 0.6761, 0.9838, 0.7243], ["O", 0.4823, 0.5035, 0.9597], ["O", 0.602, 0.8259, 0.8525], ["O", 0.9865, 0.4585, 0.9594], ["Hf", 0.4968, 0.8542, 0.6992], ["O", 0.3099, 0.1479, 0.6731], ["Hf", 0.0277, 0.6583, 0.884], ["Hf", 0.766, 0.8087, 0.876], ["Hf", 0.1052, 0.0072, 0.7551], ["O", 0.8471, 0.6902, 0.8939], ["O", 0.9132, 0.9161, 0.8454], ["Hf", 0.8617, 0.3276, 0.6957], ["O", 0.2562, 0.7485, 0.7054], ["O", 0.3163, 0.6815, 0.9589], ["O", 0.1096, 0.6495, 0.7763], ["O", 0.9529, 0.8934, 0.7863], ["O", 0.6847, 0.3102, 0.9592], ["O", 0.7928, 0.0694, 0.7997], ["O", 0.8284, 0.6211, 0.7863], ["Hf", 0.1144, 0.3181, 0.7539], ["Hf", 0.3612, 0.3624, 0.9314], ["N", 0.1833, 0.232, 0.8474], ["Hf", 0.9606, 0.7884, 0.6986], ["Hf", 0.5764, 0.906, 0.8108], ["O", 0.4264, 0.753, 0.7384], ["O", 0.0328, 0.4591, 0.7272], ["N", 0.2922, 0.463, 0.7274]]}, "definitions": "The barrier for holes is the channel's valence edge less the insulator's, and that for electrons is the insulator's conduction edge less the channel's. By our own rule, the glass's valence edge passes over one filled level for every 20 anions, which in oxides usually puts it 0.2 to 0.7 eV under the highest, and with nitrogen can put it further. Its conduction edge passes over up to as many empty levels that are spread over fewer than ten atoms.", "run_times": ["r²SCAN and HSE06 on the channel's crystal (4 atoms): 11 s on 16 vCPUs (Intel Xeon).", "melt, quench and vibrations of the glass with PET-MAD, 6 runs (103 atoms): 1,043 to 2,090 s each on 4 vCPUs (AMD EPYC, Intel Xeon).", "r²SCAN relaxation of the glass in the DFT code, 6 runs (103 atoms): 337 to 747 s each on 16 vCPUs (AMD EPYC, Intel Xeon).", "levels of the glass in the DFT code, once with HSE06 and twice with dielectric-dependent PBE0, 6 runs (103 atoms): 491 to 1,050 s each on 16 vCPUs (AMD EPYC, Intel Xeon).", "melt and quench of the insulator on the channel with PET-MAD, 10 runs (285 atoms): 901 to 3,392 s each on 16 vCPUs (AMD EPYC, Intel Xeon).", "r²SCAN relaxation of the stack in the DFT code, 10 runs (375 atoms): 395 to 2,029 s each on 16 vCPUs (AMD EPYC, Intel Xeon)."]}